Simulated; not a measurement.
{"material": "A free film of tetragonal (P4₂/nmc) ZrO2 with (101) faces, 5 layers of cations thick, at its crystal's own lattice, with 1 × (H2O taken up) on each face of the cell", "series": ["A free film of tetragonal (P4₂/nmc) ZrO2 with (101) faces, 5 layers of cations thick, at its crystal's own lattice, with both faces ended alike. What changes is the ending.", "A free film of a compound in the phase tetragonal (P4₂/nmc) with (101) faces, 5 layers of cations thick, at its crystal's own lattice, with 1 × (H2O taken up) on each face of the cell. What changes is the compound.", "A free film of ZrO2 with faces that come from the fluorite cube's {111}, 5 layers of cations thick, at its crystal's own lattice, with 1 × (H2O taken up) on each face of the cell. What changes is the phase and its face.", "A free film of tetragonal (P4₂/nmc) ZrO2 with (101) faces, 5 layers of cations thick, at its crystal's own lattice, with n × (H2O taken up) on each face of the cell. What changes is the number n."], "method": "Plane-wave PAW DFT in VASP 6.6.1, with static nuclei and a 600 eV cutoff, on a neutral periodic film of Zr20O42H4 with 14 Å of vacuum and a dipole correction. It was cut from the crystal's r²SCAN+rVV10 structure (indexed on a cell of 3.595, 3.595 and 5.204 Å at 90.0°, 90.0° and 90.0°), with a face of 7.189 × 7.275 Å at 60.4°. Energies are on a 1×2 k-mesh that is shifted off Γ. Levels are on a 2×2 one with Γ, which can miss a band's edge, and so are HSE06's energies, as differences from r²SCAN+rVV10's. One-shot HSE06 is HSE06's energy and levels on r²SCAN+rVV10's orbitals, without self-consistency. There is no vibrational energy, substrate or electrode. The learned potential PET-MAD, with an electrostatic term of ours, relaxed 453 arrangements of a face on 1 cut of the crystal, with the inside held, and then 48 whole films. It also relaxed 2 starts made from the forms that like films take at another thickness or strain, in a smaller cell or in a like compound. With steps from PET-MAD, r²SCAN+rVV10 relaxed 3 structures, and this is the lowest that keeps the phase. The others ended +0.02 and +0.04 eV from it. No larger cell was searched, and no other phase unless this film or a like one fell into it. Every atom was free, with no symmetry. The other functionals' values are single points on that structure and on its crystal's. By our own marks, a film keeps its phase if at most a twentieth of its middle layers' bonds break, as few are new, and as vectors they lie within 0.3 Å of the crystal's on average, and keep 40% of the differences between their lengths. A bond that moves by over 1.2 Å counts as broken.", "known_errors": ["r²SCAN+rVV10's adsorption energies of water, with no vibrations, against 10 heats measured on oxides' powders: 39% off on average (our mark is 25%), and 10 are too large in size; the changes between them are 59% off (mark 50%), and 26 of 33 go the right way. This missed our marks.", "r²SCAN+rVV10's adsorption energies of water and ammonia, with no vibrations, against 6 from thermal desorption off single faces of TiO2 and MgO: 24% off on average (our mark is 25%), and 5 are too large in size; the changes between them are 40% off (mark 50%), and 6 of 6 go the right way. This met our marks.", "r²SCAN+rVV10's surface energies with water, against 7 measured on powders: 62% off on average (our mark is 25%), and 0 are too large in size; the changes between them are 92% off (mark 50%), and 13 of 17 go the right way. This missed our marks.", "The crystals' ionisation energies in HSE06, one-shot or self-consistent, against 9 from photoemission on oxides and GaN: 7% off on average (our mark is 10%), and 3 are too large in size; the changes between them are 71% off (mark 50%), and 24 of 27 go the right way. This missed our marks.", "A search with twice the effort, from another seed, found a lower form, by over 0.02 J/m², in 3 of 34 films with an ending or moved ions that keep their phase. The largest gain was 0.09 J/m², or 8% of their mean surface energy.", "The records give the forms so found, but a film with no such start may have missed as much.", "With hydrogen on the faces, the levels depend on which of several nearly tied arrangements is lowest. In 33 of our first 94 watered films with several forms, those within 0.1 eV of each other differed by over 0.5 eV in the vacuum's step, and by up to 1.9 eV, or 30% of an ionisation energy.", "In PBEsol, Quantum ESPRESSO's energies for each area differ from VASP's by 1.1% on average, in 82 of our bare films.", "On average over the 319 of our bare ZrO2 films that had both, one-shot HSE06 differs from self-consistent HSE06 by 0.2% in the energy for each area, +0.05 eV (+0.6%) in the ionisation energy and +0.12 eV (+2.4%) in the gap."], "thickness_at_the_crystal's_density_nm": 1.48, "r²SCAN+rVV10_phase": "Of the 64 bonds that its middle has as cut, it has broken 0, and it has made 0 new. As vectors they lie 0.04 Å from the crystal's, and have 97% of the differences between their lengths. The coordination there is 6.7. So it keeps its phase.", "energies": {"about": "The film's energy over that of its crystal and the gases, for the area of its two faces, so it's their mean. The cell takes up 2 H2O, as free molecules at 0 K.", "surface_energy_J_per_m2": {"r²SCAN+rVV10": 0.856, "r²SCAN": 0.67, "PBEsol": 0.63, "LDA": 0.73, "one-shot HSE06": 0.618, "spread_as_percent_of_the_main_value": 28}, "the_compound's_usual_phase": "monoclinic (P2₁/c)", "the_film's_energy_over_that_phase's_crystal_and_the_gases_meV_per_cation": {"r²SCAN+rVV10": 303.9, "r²SCAN": 269.8, "PBEsol": 257.3, "LDA": 262.0, "one-shot HSE06": 272.1}, "its_own_crystal's_part_of_that_meV_per_cation": {"r²SCAN+rVV10": 60.9, "r²SCAN": 79.8, "PBEsol": 78.7, "LDA": 54.7, "one-shot HSE06": 96.6}, "coverage": "2.20 × (H2O taken up) per nm²", "energy_of_the_change_from_the_bare_film_eV": {"for": "each (H2O taken up)", "r²SCAN+rVV10": -1.716, "r²SCAN": -1.616, "PBEsol": -1.594, "LDA": -1.932, "one-shot HSE06": -1.537, "methods_agree_on_the_sign": "yes"}}, "r²SCAN+rVV10_stress": {"about": "The film's stress beyond its crystal's, as the mean of its two faces. It's positive where a face would shrink, and x is along the cell's first axis.", "surface_stress_N_per_m": {"xx": 2.16, "yy": 3.24, "xy": 0.99}}, "levels_eV": {"the_top's_vacuum_over_the_bottom's": {"r²SCAN+rVV10": 0.0, "r²SCAN": 0.0, "PBEsol": 0.0, "LDA": 0.0}, "about_the_edges": "Against the vacuum beside each face. The film's own edges are its last filled and first empty levels, wherever in the film they lie. The crystal's edges are those of the bulk, placed by the mean potential at the middle layers' cations, so they leave out surface states and confinement.", "the_film's_own_edges": {"r²SCAN+rVV10": {"top": {"ionisation_energy": 6.9, "electron_affinity": 2.47}, "bottom": {"ionisation_energy": 6.91, "electron_affinity": 2.48}, "gap": 4.43}, "one-shot HSE06": {"top": {"ionisation_energy": 7.68, "electron_affinity": 1.98}, "bottom": {"ionisation_energy": 7.68, "electron_affinity": 1.99}, "gap": 5.7}}, "the_crystal's_edges": {"r²SCAN+rVV10": {"top": {"ionisation_energy": 7.21, "electron_affinity": 2.62}, "bottom": {"ionisation_energy": 7.21, "electron_affinity": 2.62}, "gap": 4.59}, "one-shot HSE06": {"top": {"ionisation_energy": 7.92, "electron_affinity": 2.13}, "bottom": {"ionisation_energy": 7.92, "electron_affinity": 2.13}, "gap": 5.79}}, "change_in_the_crystal's_ionisation_energy_from_the_bare_film_as_the_faces'_mean": {"r²SCAN+rVV10": -0.37, "one-shot HSE06": -0.38, "methods_agree_on_the_sign": "yes"}}, "r²SCAN+rVV10_structure": {"about": "Coordinations are Hoppe's effective ones, with their weighted bond lengths. An anion's charge is Bader's, with its hydrogens'. A face's anions are those down to 1.2 Å under its outer layer of cations.", "space_group_within_0.05_A": "P-1", "its_cut_leaves_two_like_faces": true, "the_crystal": {"coordination": 6.7, "bond_A": 2.156, "bader_charge_e": 2.69, "anions": ["8 O on 4 cations at 2.23 Å, -1.34 e"]}, "layers_of_cations_from_the_top": {"coordination": [5.9, 6.7, 6.7, 6.7, 5.9], "bond_A": [2.133, 2.158, 2.159, 2.158, 2.133], "bader_charge_e": [2.67, 2.69, 2.69, 2.69, 2.67]}, "spacings_between_them_A": [2.944, 2.958, 2.957, 2.944], "their_changes_from_the_crystal's_percent": [-0.5, 0.0, 0.0, -0.5], "each_face's_anions_and_any_foreign_ones_inside": {"top": ["4 O on 3 cations at 2.18 Å, -1.34 e", "3 O on 4 cations at 2.22 Å, -1.34 e", "1 OH on 1 cation at 2.01 Å, -0.65 e", "1 OH on 2 cations at 2.23 Å, -0.71 e"], "bottom": ["4 O on 3 cations at 2.18 Å, -1.34 e", "3 O on 4 cations at 2.22 Å, -1.34 e", "1 OH on 1 cation at 2.01 Å, -0.65 e", "1 OH on 2 cations at 2.23 Å, -0.71 e"]}, "cell_A": [[7.189, 0.0, 0.0], [3.595, 6.325, 0.0], [0.0, 0.0, 31.2]], "fractional_positions": {"H": "0.3024 0.5046 0.7751; 0.9628 0.5991 0.7471; 0.9577 0.0534 0.2529; 0.6184 0.1474 0.2249", "O": "0.2335 0.4528 0.7562; 0.8455 0.6569 0.7261; 0.4516 0.6206 0.7126; 0.9686 0.0659 0.7106; 0.4609 0.0656 0.7074; 0.0940 0.3184 0.6702; 0.6132 0.2752 0.6698; 0.1127 0.7146 0.6639; 0.6487 0.7320 0.6578; 0.2591 0.9531 0.6255; 0.7777 0.9552 0.6208; 0.8013 0.3869 0.6152; 0.3080 0.3921 0.6117; 0.9406 0.6111 0.5762; 0.4396 0.6215 0.5750; 0.4661 0.0507 0.5668; 0.9787 0.0497 0.5662; 0.1094 0.2802 0.5284; 0.6077 0.2778 0.5283; 0.1420 0.7093 0.5192; 0.6428 0.7141 0.5183; 0.2774 0.9382 0.4816; 0.7783 0.9429 0.4807; 0.3127 0.3744 0.4716; 0.8109 0.3721 0.4715; 0.9418 0.6025 0.4337; 0.4543 0.6016 0.4331; 0.4809 0.0307 0.4249; 0.9798 0.0412 0.4237; 0.6125 0.2602 0.3881; 0.1194 0.2653 0.3847; 0.1427 0.6972 0.3791; 0.6615 0.6992 0.3744; 0.2720 0.9203 0.3422; 0.8078 0.9377 0.3360; 0.3072 0.3772 0.3302; 0.8266 0.3339 0.3297; 0.4596 0.5867 0.2925; 0.9518 0.5866 0.2893; 0.4689 0.0318 0.2874; 0.0753 0.9953 0.2738; 0.6872 0.1994 0.2438", "Zr": "0.3071 0.4138 0.6934; 0.2845 0.9232 0.6905; 0.7826 0.9324 0.6870; 0.7757 0.4401 0.6856; 0.1211 0.7488 0.5965; 0.1234 0.2543 0.5956; 0.6224 0.2523 0.5939; 0.6234 0.7534 0.5930; 0.9592 0.0774 0.5005; 0.4591 0.5773 0.5003; 0.4610 0.0749 0.4996; 0.9609 0.5749 0.4994; 0.2970 0.8990 0.4070; 0.2984 0.4001 0.4060; 0.7972 0.3980 0.4043; 0.7994 0.9033 0.4034; 0.1449 0.2121 0.3144; 0.1376 0.7200 0.3129; 0.6358 0.7292 0.3094; 0.6133 0.2387 0.3066"}}, "run_times": ["a crystal's r²SCAN+rVV10 relaxation in VASP, with steps from PET-MAD, 2 runs (12 atoms): 274 to 305 s each on 16 vCPUs (AMD EPYC).", "a search of the faces with the learned potential PET-MAD, 5 runs (60 to 66 atoms): 182 to 395 s each on 16 vCPUs (AMD EPYC, Intel Xeon).", "a film's r²SCAN+rVV10 relaxation in VASP, with steps from PET-MAD, 5 runs (60 to 66 atoms): 905 to 1,482 s each on 16 vCPUs (AMD EPYC).", "relaxations with the learned potential PET-MAD, 4 runs (60 to 66 atoms): 44 to 81 s each on 8 vCPUs (AMD EPYC, Intel Xeon).", "a film's single points in VASP, in r²SCAN+rVV10, r²SCAN, PBEsol and the LDA, with Bader's charges by critic2, 2 runs (60 to 66 atoms): 1,473 to 1,535 s each on 16 vCPUs (AMD EPYC).", "a film's one-shot HSE06 single point in VASP, after one in r²SCAN+rVV10 (66 atoms): 1,554 s on 32 vCPUs (AMD EPYC).", "a crystal's single points in VASP, in r²SCAN+rVV10, r²SCAN, PBEsol and the LDA, with Bader's charges by critic2 (12 atoms): 263 s on 8 vCPUs (AMD EPYC).", "a crystal's one-shot HSE06 single point in VASP, after one in r²SCAN+rVV10, 3 runs (12 atoms): 183 to 312 s each on 8 vCPUs (AMD EPYC).", "a crystal's single points in VASP, in r²SCAN+rVV10, r²SCAN, PBEsol and the LDA, with Bader's charges by critic2, 2 runs (12 atoms): 155 to 179 s each on 16 vCPUs (AMD EPYC).", "a film's one-shot HSE06 single point in VASP, after one in r²SCAN+rVV10 (60 atoms): 1,284 s on 16 vCPUs (AMD EPYC).", "a molecule's r²SCAN+rVV10 relaxation in VASP, and its single points in the other functionals (3 atoms): 457 s on 16 vCPUs (AMD EPYC)."]}